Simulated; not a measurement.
{"material": "monolayer WS₂ on Mg(0001)", "family": "contacts to monolayer semiconductors", "design": {"channel": "WS2", "contact": "Mg", "face": null}, "system": "monolayer WS₂ on Mg(0001)", "channel": "WS₂", "contact": "Mg", "contact_structure": "hcp", "contact_face": "(0001)", "method": "One unstrained sheet on a slab of the contact, relaxed in r²SCAN+rVV10 by our DFT code, with 0.1 eV of Gaussian smearing, from a structure that the learned potential PET-MAD had chosen and relaxed. The free sheet's HSE06 band edges, with spin–orbit shifts from r²SCAN in VASP, are placed by the electrostatic potential at the sheet's innermost atoms. The values are the cells' weighted mean.", "check_against_measurements": {"summary": "Against published spectra of 18 monolayers on clean conductors (such as those of Bruix et al.), hole barriers were 0.20 eV off (root mean square, and 0.64 at worst), and the change from one channel to another 0.13 eV off, while three monolayer transistors' electron barriers (Xing et al. and Liu et al.) were 0.16 to 0.63 eV under the calculated ones. The change from one contact to another is much less sure: in those spectra it was 0.23 eV off, no better than predicting no change (0.20), and in devices, mostly of thicker flakes that were calculated as one sheet, it was 0.34 eV off against 0.42, a gain that rests on one laboratory's series, with only 5 of 14 large calculated changes measured at half their size or more. One more measured contact gave no result, as its relaxation didn't settle. A later comparison, with one spectrum each of MoSSe, WSSe, PtTe₂, phosphorene, arsenene and PbI₂ (such as that of Sakano et al.), was worse: their hole barriers were 0.38 eV off (0.73 for phosphorene), and a change of channel 0.41 eV, against 0.73 for predicting none. Beyond those, only the dichalcogenides of Mo and W, PtSe₂, InSe and GaSe were compared. The other properties, the metallic compounds and most of the other contacts weren't.", "properties": {"electron barrier": {"bar": "missed, with an error of 0.23 eV in a change of contact in spectra, against 0.20 for predicting no change, though it met the bar in devices and, over all the spectra, for a change of channel", "least_change_taken_as_resolved": "0.45 eV"}, "hole barrier": {"bar": "missed, with an error of 0.23 eV in a change of contact in spectra, against 0.20 for predicting no change, though it met the bar in devices and, over all the spectra, for a change of channel", "least_change_taken_as_resolved": "0.45 eV"}}, "failed": {"a barrier's change between two contacts, against spectra": "an error in a change of 0.23 eV, against a bar of 0.40 and 0.20 for predicting no change, though it beat that against devices"}}, "limits": "This is an ideal, clean and static contact to an undoped sheet, unlike a metal that is evaporated straight onto one. The free sheet's edges are moved rigidly, which leaves out the contact's screening of the gap and the mixing of their states. Barriers read from transistors can be far lower. Only pure Fe, Co and Ni have spin, and no charge density wave is looked for. The sheet can shift one thin slab's work function by up to about 0.3 eV.", "definitions": "The electron barrier is the sheet's conduction edge less the Fermi level, and the hole barrier the Fermi level less its valence edge. The spacing is between the two facing planes of atoms. The work of separation parts the two without letting either relax.", "free_sheet": {"structure": "2H", "lattice_A": [3.17, 3.17], "ionisation_energy_eV": 5.89, "electron_affinity_eV": 3.823}, "values": {"electron_barrier_eV": 0.468, "hole_barrier_eV": 1.598, "work_function_of_slab_underside_eV": 3.958, "vacuum_level_change_on_adding_sheet_eV": 0.39, "rigid_work_of_separation_J_per_m2": 0.497, "spacing_between_outer_planes_A": 2.738}, "cells": [{"contact_thickness": "4 planes", "contact_strains": [-0.0013, -0.0013], "area_A2": 8.7, "weight": 0.5, "values": {"electron_barrier_eV": 0.458, "hole_barrier_eV": 1.608, "work_function_of_slab_underside_eV": 3.97, "vacuum_level_change_on_adding_sheet_eV": 0.367, "rigid_work_of_separation_J_per_m2": 0.494, "spacing_between_outer_planes_A": 2.736}, "largest_force_eV_per_A": 0.022, "structure_from_learned_potential": {"cell_A": [[3.17, 0.0, 0.0], [-1.585, 2.745, 0.0], [0.0, 0.0, 27.567]], "symbols": ["W", "S", "S", "Mg", "Mg", "Mg", "Mg"], "positions_A": [[1.591, 0.922, 18.994], [1.591, 2.752, 20.567], [1.591, 2.752, 17.438], [0.008, 0.004, 14.79], [0.0, 1.83, 12.224], [0.0, 0.0, 9.622], [0.0, 1.83, 7.0]]}, "structure_after_dft": {"cell_A": [[3.17, 0.0, 0.0], [-1.585, 2.745, 0.0], [0.0, 0.0, 27.567]], "symbols": ["W", "S", "S", "Mg", "Mg", "Mg", "Mg"], "positions_A": [[1.592, 0.922, 19.081], [1.592, 2.752, 20.644], [1.592, 2.752, 17.499], [0.002, 0.003, 14.763], [0.0, 1.83, 12.143], [0.0, 0.0, 9.578], [0.0, 1.83, 6.944]]}}, {"contact_thickness": "5 planes", "contact_strains": [-0.0013, -0.0013], "area_A2": 8.7, "weight": 0.5, "values": {"electron_barrier_eV": 0.478, "hole_barrier_eV": 1.588, "work_function_of_slab_underside_eV": 3.946, "vacuum_level_change_on_adding_sheet_eV": 0.414, "rigid_work_of_separation_J_per_m2": 0.5, "spacing_between_outer_planes_A": 2.741}, "largest_force_eV_per_A": 0.021, "structure_from_learned_potential": {"cell_A": [[3.17, 0.0, 0.0], [-1.585, 2.745, 0.0], [0.0, 0.0, 30.154]], "symbols": ["W", "S", "S", "Mg", "Mg", "Mg", "Mg", "Mg"], "positions_A": [[1.586, 0.92, 21.581], [1.586, 2.75, 23.154], [1.586, 2.75, 20.025], [0.006, 0.004, 17.377], [0.0, 1.83, 14.816], [0.0, 0.0, 12.223], [0.0, 1.83, 9.62], [0.0, 0.0, 7.0]]}, "structure_after_dft": {"cell_A": [[3.17, 0.0, 0.0], [-1.585, 2.745, 0.0], [0.0, 0.0, 30.154]], "symbols": ["W", "S", "S", "Mg", "Mg", "Mg", "Mg", "Mg"], "positions_A": [[1.587, 0.92, 21.666], [1.588, 2.75, 23.229], [1.587, 2.75, 20.084], [0.001, 0.002, 17.343], [0.0, 1.83, 14.732], [0.0, 0.0, 12.165], [0.0, 1.83, 9.603], [0.0, 0.0, 6.987]]}}], "run_times": ["starting structure from the learned potential PET-MAD, 2 runs (7 to 8 atoms): 18 s each on 16 vCPUs (AMD EPYC).", "r²SCAN+rVV10 relaxation in our DFT code, 2 runs (7 to 8 atoms): 22 to 29 s each on 16 vCPUs (AMD EPYC, Intel Xeon).", "r²SCAN+rVV10 single point in our DFT code, 2 runs (7 to 8 atoms): 10 to 19 s each on 16 vCPUs (AMD EPYC, Intel Xeon).", "r²SCAN+rVV10 single points on the whole and its two parts in our DFT code, 2 runs (7 to 8 atoms): 10 to 16 s each on 16 vCPUs (AMD EPYC, Intel Xeon)."]}